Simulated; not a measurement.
{"formula": "Cu3O2F2", "space_group": "P2_1/c", "property": "band gap and magnetic moments under pressure", "method": {"name": "r²SCAN, from cells of slightly less and more volume with the shape and atoms relaxed, at 0 K", "program": "dft", "known_error": "In our tests of r²SCAN on nine mostly stiff crystals without moments, the gap's dE/d ln V was on average 1.0 eV from the measured one and its dE/dP 7 meV per GPa, though a soft crystal's error per GPa can be many times that, and those tests say nothing of a magnet's slopes."}, "notes": ["The remaining notes are on the crystal's structure and ground state.", "r²SCAN can choose the wrong magnetic order, or give one to a crystal that really has none."], "caution": "Some of these results are doubtful; see the notes after them.", "values": {"gap_slope_with_pressure_meV_per_GPa": -6.4, "gap_slope_with_log_volume_eV": 0.6, "least_direct_gap_slope_with_log_volume_eV": 0.52, "log_moment_slope_with_log_volume": 0.29, "hydrostatic_bulk_modulus_GPa": 93.2}, "structure": {"cell": {"a": 5.567, "b": 6.03, "c": 5.291, "beta": 116.07}, "sites": [["Cu", "2a", 0, 0, 0], ["Cu", "4e", 0.4653, 0.1182, 0.7529], ["O", "4e", 0.3202, 0.1274, 0.0269], ["F", "4e", 0.2277, 0.6192, 0.8754]], "relaxed_in": "r²SCAN", "starting_structure": "a calculated one from the Materials Project"}, "ground_state": {"method": "r²SCAN", "program": "dft", "energy_above_hull_meV_per_atom": 43, "band_gap_eV": 1.15, "magnetic_order": "antiferromagnetic"}, "notes_on_the_results": {"notes": ["With 2% less and more volume (steps of 0.02 in ln V), and the shape and atoms relaxed, in the same magnetic order, the pressure changes by +1.96 and −1.77 GPa, which is a bulk modulus of 93.2 GPa. Each 1% of volume changes a by 0.22%, b by 0.45% and c by 0.37%, and the angles too.", "The r²SCAN gap changes by −12 meV when squeezed and by +12 meV when stretched, so dE/d ln V is 0.60 eV and dE/dP is −6.4 meV per GPa.", "The least direct gap changes by −11 meV when squeezed and by +10 meV when stretched, so its dE/d ln V is 0.52 eV and its dE/dP is −5.5 meV per GPa.", "The integral of the spin density's size, which is 0.38 μB per atom, changes by −0.59% when squeezed and by +0.59% when stretched, so d ln m/d ln V is 0.29.", "A slope of under 1 eV in the volume is within the method's error, so even its sign is unsure.", "The remaining notes are on the crystal's structure and ground state.", "Without a U, the gap in r²SCAN of a compound with moments on an open d shell can be several times too narrow."]}, "run_times": {"this_property": ["r²SCAN relaxation in a fixed cell, 9 runs (28 atoms, 120 k-points, spin-polarised): from 25 s (2 steps) to 52 s (5 steps) on 16 vCPUs (AMD EPYC), summing to 5.4 min.", "r²SCAN single point with band energies, 3 runs (28 atoms, 120 k-points, bands at 83 k-points, spin-polarised): 36 to 39 s each on 16 vCPUs (AMD EPYC), summing to 1.9 min.", "Together these used 2.0 vCPU-hours."]}}